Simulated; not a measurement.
{"formula": "TlErSe2", "space_group": "R-3m", "property": "effective masses", "method": {"name": "r²SCAN+rVV10 without spin–orbit coupling or phonons, as the bare bands' conductivity masses, averaged over each edge's carriers at 300 K", "program": "Our DFT code and BoltzTraP2 26.3.1", "known_error": "We have no test with 4f electrons in the core, and in our tests against HSE06 with spin–orbit coupling, r²SCAN's mean masses were 8% off for the electrons of 12 semiconductors and 13% off for the holes of nine, which were mostly too light."}, "notes": ["A carrier's mass is the harmonic mean over directions.", "The distance to the next band is the least at one k-point, among the states within 0.1 eV of the edge.", "Spin–orbit coupling on its heavy atoms can change the masses markedly.", "Real 4f levels, which are left out, can lie within the gap, and then take the place of a band edge.", "Coordinates of k are in the reciprocal axes of the conventional cell.", "The remaining notes are on the crystal's structure and ground state.", "Er is calculated as trivalent, with its 4f electrons held in the core, so their moment and levels are left out. Its PAW file is pslibrary's, regenerated with an added f projector that was set by agreement with VASP.", "The gap in r²SCAN+rVV10 is typically 20 to 30% too narrow, by our tests.", "With spin–orbit coupling a gap in r²SCAN+rVV10 is usually too narrow, so it needn't be nearer the real one than the gap without.", "The ground state's values with spin–orbit coupling are our DFT code's without it, plus the changes that VASP finds in r²SCAN, since our DFT code can't add it with our PAW files that hold 4f electrons in the core."], "caution": "The crystal's structure or ground state is in some doubt; see the notes after the results.", "structure": {"cell": {"a": 4.091, "c": 23.101}, "sites": [["Tl", "3a", 0, 0, 0], ["Er", "3b", 0, 0, 0.5], ["Se", "6c", 0, 0, 0.2346]], "relaxed_in": "r²SCAN+rVV10", "starting_structure": "a calculated one from the Materials Project"}, "values": {"electron_mass_mₑ": 0.84, "electron_masses_by_direction_mₑ": {"in the ab plane": 0.9, "along c": 0.73}, "electron_density_of_states_mass_mₑ": 2.5, "effective_density_of_conduction_states_at_300_K_per_cm3": 1e+20, "conduction_bottom_at": "near k = (0, 0.46, 1.06)", "distance_to_the_next_conduction_band_eV": 0.06, "hole_mass_mₑ": 0.28, "hole_masses_by_direction_mₑ": {"in the ab plane": 0.47, "along c": 0.15}, "hole_density_of_states_mass_mₑ": 0.31, "effective_density_of_valence_states_at_300_K_per_cm3": 4.4e+18, "valence_top_at": "zone-boundary point k = (0, 0, 1.5)", "distance_to_the_next_valence_band_eV": 0.99}, "ground_state": {"method": "r²SCAN+rVV10", "program": "our DFT code", "energy_above_hull_meV_per_atom": 0, "magnetic_order_without_4f_moments": "none"}, "notes_on_the_results": {"notes": ["The remaining notes are on the crystal's structure and ground state.", "The ground state's band edges weren't searched for again with spin–orbit coupling, so its gap with that may be too wide."]}, "run_times": {"this_property": ["Our DFT code, r²SCAN+rVV10 single point with band energies, 7 runs (4 atoms, 100 k-points): from 5 s (bands at 1 k-point) to 15 s (bands at 320 k-points) on 4 vCPUs (AMD EPYC), summing to 71 s.", "BoltzTraP2, band interpolation and Boltzmann transport (4 atoms, 3 bands, 605 irreducible k-points): 52 s on 4 vCPUs (AMD EPYC).", "Together these used 8.2 vCPU-minutes."]}}